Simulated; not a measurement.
{"formula": "YV2Al4", "space_group": "I4/mmm", "property": "magnetic ground state among collinear orders", "method": {"name": "r²SCAN", "program": "dft", "known_error": "On metals of V to Ni other than oxides and halides in our tests, it told rightly whether a magnet has a net moment or is an antiferromagnet in 82 of 96, made strong magnets' net moments 14% too large on average, and gave moments to 13 of 22 that have no magnetic order. Its competing phases and elements may have used any of our builds. Put on one zero, their energies agreed within 0.13 meV per atom in nine of ten, but about one magnetic run in fifty ended in another state."}, "notes": ["The moments are spins alone, and a site's is that within a sphere whose radius is about 0.4 of its atom's shortest bond.", "Plain r²SCAN's moments in the antiferromagnetic metals that we tested were about right where the measured ones are large, but 1 to 2 μB too high where those are about 2 μB or less. Plain r²SCAN also gives moments, small or large, to many metals that have no magnetic order."], "caution": "Some of these results are doubtful; see the notes after them.", "values": {"magnetic_order": "antiferromagnetic", "kind_of_order_is_decided_in_this_method": true, "net_moment_μB_per_formula_unit": 0.0, "site_moments_μB": {"V": [1.71, -1.71]}, "list_of_orders": [{"order": "the ground state's order (spins opposed in all of the V–V pairs at 2.64 Å and none at 4.77 Å)", "energy_meV_per_magnetic_atom": -179}, {"order": "spins opposed in all of the V–V pairs at 2.64 Å and all at 4.77 Å (0.9 μB on V)", "energy_meV_per_magnetic_atom": -8.0}, {"order": "no moments", "energy_meV_per_magnetic_atom": 0}]}, "structure": {"cell": {"a": 6.743, "c": 5.276}, "sites": [["Y", "2a", 0, 0, 0], ["V", "4d", 0, 0.5, 0.25], ["Al", "8h", 0.3039, 0.3039, 0]], "relaxed_in": "r²SCAN", "starting_structure": "a calculated one, made by putting other elements into a structure from the Materials Project or the Crystallography Open Database and relaxing it with the learned potential PET-OMat"}, "ground_state": {"method": "r²SCAN", "program": "dft", "energy_above_hull_meV_per_atom": 10}, "notes_on_the_results": {"notes": ["By their coarse meshes of k-points, the list's energies can be several meV off.", "Spins are opposed in all of the V–V pairs at 2.64 Å. The spins form alternating (001) layers, 2.6 Å apart. Only some starts reach its moments, and DFT often gives such a metal moments that the real one lacks, so this one's may not be real.", "This is the lowest state found from 17 collinear starts. The list's distances and energies, per V, are from rougher runs with fewer k-points, on one structure close to the final one. With the two compared states relaxed and with the full k-points, this state lies 167 meV per V below the state without moments."]}}